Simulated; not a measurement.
{"formula": "YFeSb2", "space_group": "P4/nmm", "property": "optical response and colour of a metal", "method": {"name": "r²SCAN", "program": "dft", "known_error": "In our tests on 21 metals, its reflectance near 633 nm missed the measured one by 4 percentage points in the median, but by 19 to 28 in copper, TiN and AuAl₂, and in an earlier test by 38 in VN."}, "notes": ["The spectrum is that of independent particles, without local fields or spin–orbit coupling. The free electrons' damping isn't calculated, but taken as 0.1 eV. The transitions between bands are smeared by 0.1 eV, and their lifetimes, which would smooth peaks and dips, are left out.", "A reflectance is a flat surface's at normal incidence, and the colour is that of its mirror reflection in daylight. They and ε are means over polarisations. The film is free-standing and has that mean ε, and the sunlight is AM1.5G. The sphere is far smaller than the wavelength, and a value for a range is a mean over photon energy. The dip is the lowest clear local minimum from 390 to 750 nm, and its place is only rough.", "These are the figures of the magnetic order that is given, and can change much with that order. The plasma energy and colour can be far off if the moments are false.", "The lowest plasmon is taken as the first energy at which ε₁ rises through zero with an ε₂ under 2, or under 5 if that zero is sharp. The strongest peak of energy loss can lie far higher. Over 8 eV ε₁ often grazes zero, so the plasmon can be many eV wide, and another zero could have counted. Its energy hasn't been tested against measurement.", "The remaining notes are on the crystal's structure and ground state.", "r²SCAN puts the magnetic metals Cr, Fe and Co too low in energy beside many of their compounds, so one that has been made can seem unstable, most of all where that element is among its competing phases.", "In square sheets of Fe in tetrahedra, r²SCAN gives moments that are too large, and often a gap. Real crystals with such sheets are mostly metals, with smaller moments or, as in FeSe and LiFeAs, no magnetic order.", "r²SCAN can give a metal moments that are too large, or that the real one lacks, and can choose the wrong order."], "caution": "The crystal's structure or ground state is in some doubt; see the notes after the results.", "values": {"unscreened_plasma_energy_of_free_electrons_eV": 4.3, "least_unscreened_plasma_energy_over_polarisations_eV": 1.55, "polarisation_of_plasmon_and_onset": "across c", "lowest_plasmon_eV": 15.5, "interband_onset_eV": null, "reflectance_percent": {"450 nm": 42, "550 nm": 47, "633 nm": 50, "650 nm": 50}, "permittivity_at_633_nm": {"ε1": 1.7, "ε2": 15}, "dip_in_reflectance": {"wavelength_nm": 460, "reflectance_percent": 42}, "interband_ε2": {"0.5 eV": 34, "0.75 eV": 29, "1 eV": 22, "1.25 eV": 20, "1.5 eV": 17, "2 eV": 14, "3 eV": 13, "5 eV": 8.9}, "colour_CIELAB": {"L*": 74, "a*": 1, "b*": 5, "C*": 5}, "sunlight_absorbed_by_an_opaque_piece_percent": 47, "daylight_through_a_10_nm_film_percent": 31, "width_of_hyperbolic_range_eV": 0.0, "absorption_of_a_small_sphere_in_water_um2_per_um3": {"400 to 700 nm": 15, "700 to 1350 nm": 5.8}, "mean_interband_ε2_from_800_to_2500_nm": 24}, "structure": {"origin_choice": 2, "cell": {"a": 4.181, "c": 10.576}, "sites": [["Y", "2c", 0.25, 0.25, 0.2652], ["Fe", "2a", 0.75, 0.25, 0], ["Sb", "2b", 0.75, 0.25, 0.5], ["Sb", "2c", 0.25, 0.25, 0.8367]], "relaxed_in": "r²SCAN", "starting_structure": "a calculated one from the Alexandria database"}, "ground_state": {"method": "r²SCAN", "program": "dft", "energy_above_hull_meV_per_atom": 108, "magnetic_order": "ferromagnetic", "kind_of_order_is_decided_in_this_method": false}, "notes_on_the_results": {"notes": ["The free electrons' plasma energy is 4.30 eV (5.1 across c and 1.5 along c). The plasmon is given for light polarised across c, where the crystal conducts best. That polarisation's ε₁ first rises through zero at 2.36 eV, but with an ε₂ of 13 that is too damped to count as a plasmon. The lowest zero that is sharp, or has little loss, is the plasmon at 15.50 eV.", "For light polarised across c, the ε₂ of the transitions between bands is already over 1 at 0.3 eV, the lowest energy that is looked at, so no onset is given. A clear window, in which it stays under 1 just above the plasmon, is looked for only where the plasmon lies under 5 eV.", "At 633 nm, by axis, ε is −2.7 + 15i across c and 11 + 14i along c. Depending on the polarisation, it reflects 53% across c and 42% along c, a contrast of 11 points.", "The absorption of a small sphere of it in water has no strong, clear peak between 0.5 and 5 eV, but rises to 56 μm² per μm³ by 5 eV. The sphere's plasmon needs ε₁ near −3.5 and a small ε₂.", "From 0.3 eV, the lowest energy that is looked at, to 2.35 eV, ε₁ is negative for one polarisation and positive for another, and that is the widest of several such stretches. But to count as hyperbolic it has to be larger in size than ε₂ in both, and no such range is 0.05 eV wide. Within that stretch it comes nearest at 0.71 eV, where ε is −36 + 44i across c and 14 + 17i along c.", "The remaining notes are on the crystal's structure and ground state.", "The magnetic order is undecided, since the lowest states are too close to rank with confidence."]}, "run_times": {"this_property": ["r²SCAN single point with independent-particle optics (8 atoms, 576 k-points, 135 bands, k·p interpolation between the k-points, spin-polarised): 3.5 min on 4 vCPUs (Intel Xeon)."]}}